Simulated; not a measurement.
{"formula": "EuBiVO5", "space_group": "P-1", "property": "plasma frequency and Fermi velocity", "method": {"name": "r²SCAN", "program": "The DFT code and BoltzTraP2 26.3.1", "known_error": "In our tests on 28 metals, its plasma frequencies missed the measured ones by 13% in the median and were mostly too high, most of all in the magnets Fe and FeSn, at 1.7 and 2.6 times the measured."}, "notes": ["BoltzTraP2 interpolated the bands from 1250 irreducible k-points. The sums over the Fermi surface are at 300 K, without spin–orbit coupling. The plasma frequency is Drude's, unscreened. All electrons are taken to have one mean free path λ, which isn't calculated. Correlations that make electrons heavier are left out.", "r²SCAN puts europium's filled 4f states too high, so the real crystal may be a semiconductor, with no Fermi surface.", "These are the figures of the magnetic order that is given, and can change much with that order.", "The remaining notes are on the crystal's structure and ground state.", "r²SCAN can make the volume of a compound of divalent Eu 5% too small.", "r²SCAN can choose the wrong magnetic order in a metal."], "caution": "The crystal's structure or ground state is in some doubt; see the notes after the results.", "values": {"plasma_frequency_eV": 0.29, "rms_fermi_velocity_1e5_m_per_s": 0.42, "resistivity_times_mean_free_path_1e-16_ohm_m2": 317, "lowest_plasma_frequency_eV": 0.2, "highest_plasma_frequency_eV": 0.4, "resistivity_times_mean_free_path_along_best_axis_1e-16_ohm_m2": 201, "resistivity_times_mean_free_path_along_worst_axis_1e-16_ohm_m2": 485, "spin_polarisation_of_current_percent": 100}, "structure": {"cell": {"a": 5.729, "b": 6.984, "c": 7.125, "alpha": 104.33, "beta": 111.44, "gamma": 99.31}, "sites": [["Eu", "2i", 0.1847, 0.1089, 0.3278], ["Bi", "2i", 0.4136, 0.7446, 0.972], ["V", "2i", 0.1869, 0.6577, 0.3783], ["O", "2i", 0.0492, 0.4042, 0.2119], ["O", "2i", 0.0439, 0.2181, 0.6183], ["O", "2i", 0.2536, 0.9972, 0.9669], ["O", "2i", 0.3929, 0.6745, 0.6339], ["O", "2i", 0.3917, 0.8106, 0.3072]], "relaxed_in": "r²SCAN", "starting_structure": "a calculated one from the Open Quantum Materials Database"}, "ground_state": {"method": "r²SCAN", "program": "dft", "energy_above_hull_meV_per_atom": 0, "magnetic_order": "ferromagnetic", "kind_of_order_is_decided_in_this_method": false}, "notes_on_the_results": {"notes": ["The plasma frequency is 0.40 eV at 16° from the normal to the ab plane, 0.22 at 18° from b and 0.20 at 19° from a, with a root mean square of 0.29.", "The resistivity times λ is 201 × 10⁻¹⁶ Ω m² at 12° from the normal to the ab plane, 412 at 12° from [1−10] and 485 at 12° from [110], with a harmonic mean of 317.", "The mean plasma frequency is 0.29 eV for the majority spin and 0.00 eV for the minority spin, which add in squares. In these sums the two spins have 0.28 and 0.00 states per eV and atom. With one relaxation time, the current's spin polarisation is 100%, in favour of the majority spin.", "The remaining notes are on the crystal's structure and ground state.", "The magnetic order is undecided, since the lowest states are too close to rank with confidence.", "r²SCAN puts europium's filled 4f states too high, which often closes a gap, and then makes its magnetic order unreliable. In that functional the crystal's electrons nearly fill whole bands, so the real one may well be a semiconductor.", "Spin–orbit coupling takes the ground state's density of states at the Fermi level from 0.42 to 0.67 per eV per atom. So large a change may come from a sharp peak, and is then unreliable."]}, "run_times": {"this_property": ["r²SCAN single point with band energies, 6 runs (16 atoms, 396 k-points, spin-polarised): from 46 s (bands at 170 k-points) to 2.3 min (bands at 320 k-points) on 16 vCPUs, summing to 8.8 min.", "BoltzTraP2, band interpolation and Boltzmann transport, 3 runs (16 atoms, 19 bands): from 8 s (170 irreducible k-points) to 16 s (1,250 irreducible k-points) on 4 vCPUs (AMD EPYC), summing to 33 s.", "Together these used 2.4 vCPU-hours."]}}